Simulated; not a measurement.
{"film": "NiSi2", "face": "NiSi₂(111)", "precursor": "NiCp(NO)", "co_reactants": ["SiH3Cl"], "abbreviations": {"CpH": "cyclopentadiene, C5H6", "Cp": "cyclopentadienyl, C5H5"}, "about": "A calculated cycle of thermal atomic layer deposition (ALD), in growth on one face of the film itself, so it says nothing of nucleation on another material. Its values are calculated, and use a measurement only where they say so. The precursor and the process may never have been tried, and volatility wasn't calculated. * marks an adsorbed species, (g) a gas and (s) a solid. Formulas show which atoms are joined, and no multiple bonds.", "caveat": "In rev-vdW-DF2's tests of this slab with Cl, CO and an adatom, a finer k-mesh than the energies' moved an energy of adsorption by up to 0.02 eV (2.5%), a wider cell (where the site was the same) by 0.009 eV (1.1%), and more held layers by 0.01 eV (1.2%), where the percentages are of those energies' mean size.", "series": ["Thermal ALD on NiSi₂(111) with SiH3Cl, in which the metal's precursor changes", "Thermal ALD on NiSi₂(111) from NiCp(NO), in which the co-reactant changes", "Thermal ALD from NiCp(NO) and SiH3Cl, in which the film or its face changes"], "conditions": "NiCp(NO) at 10 Pa for 2 s, then SiH3Cl at 100 Pa for 10 s, each followed by 5 s in vacuum.", "method": {"slab": "The slab was cut from the crystal at rev-vdW-DF2's lattice (a = 5.437 Å), and is 10.9 Å thick, with its lowest 50% of atoms held and Si outermost. In rev-vdW-DF2 it had the lowest surface energy of 18 endings of 9 low-index faces that aren't polar, each in its smallest cell, at chemical potentials midway between those of the film's equilibria with its two neighbouring solids.", "dft": "Plane-wave PAW DFT in our DFT code. Each adsorbed fragment and each step was calculated alone on a slab about 11 to 14 Å wide. Learned potentials proposed poses and paths, and rev-vdW-DF2 gave the structures and the adsorbates' harmonic vibrations. r²SCAN+rVV10, optB88-vdW and RPBE are single points on those. optB88-vdW is close kin to rev-vdW-DF2, so their agreement shows little. RPBE has no dispersion, and can leave a molecule unbound on those structures, which acts as a false barrier to its landing, so its kinetics means little for bulky precursors.", "network": "The steps were listed by rule: the loss of each ligand, the scissions of small fragments, chosen transfers of H and of ligands, and the ways to volatile products. A step outside that list may be faster. A metal complex or silane that any of our cycles doses is taken only in the pose in which it lands, even where a step makes it on the face. Some have a form that is lower by 0.2 to about 2 eV, so such a step can be far too slow. A larger ligand breaks down only by the one or two routes that a rough search with the learned potential PET-MAD found easiest, and takes H in one order. That choice matters: for one Ru precursor, adding other cycles' carbon fragments cut the growth 7 to 600 times, and the precursor's own deposition thousands of times.", "rates": "Harmonic transition-state theory, on the adsorbates' own modes less a saddle's lowest, with those under 50 cm⁻¹ raised to that, and ideal gases with their full entropy. There's no tunnelling, and equivalent paths count once. Diffusion and a molecule's landing in its adsorbed state are assumed to have no barrier. An atom joins or leaves a solid, with no barrier, as a bare adatom. On a flat face a lone one usually lies well above the solid, so the last ligand may leave more easily at a real step or island. A metal atom can also do so with one of the face's O, as at a kink, and in a further run with one halogen. Either can give etching, which may or may not be real. Where DFT's layers of a compound film's own elements, or of Al or Zn, gather into islands, atoms also pass straight between those and the solids, which can speed etching as well as growth, though a step's values are a lone adatom's. Other atoms first have to leave theirs.", "simulation": "Our own mean-field rate equations, with 15 sites a nm² and nothing fitted to measurements, ran from the clean face for up to 100 cycles. Residues can go on building up for thousands, so even a growth that isn't marked as still changing may later fall, or stop. By-products never return, one with a metal, Si or B but no C or H leaves no faster than its vapour pressure in that functional allows (where it isn't also a reactant, and the calculated solids and 100 Pa of O2 can make it up; RPBE's is often many powers of ten above the others', and can give false etching), and the face keeps its structure. In a cycle, residues stay on top and block the face, and a solid that their chemical potentials favour is only noted. The precursor was also run by itself, on the steps that all its cycles on this face share, and once more with its metal's carbides, nitrides, oxides and phosphides free to grow and one atomic layer of the film within reach. Any carbon of its own can also become graphite, with no barrier, in a third such run, and in no other. In those three its own O, and its N except on a nitride, are crowded as its other fragments are. No other solid has a surface of its own, so the model can miss the growth of an oxide that ends a real window. The cycles ended sooner only where they repeated exactly, or were very slow to integrate. Any others are marked as still changing if their deposit varied by over 5% plus 0.005 atoms a nm² in the last 30, unless they swing. A swing's mean can depend on the time steps. The metal and each calculated compound of the film's two elements can grow, with no barrier to nucleation or to mixing, though a bare metal atom reaches a compound only through its pure solid, and one atomic layer of the earlier film can react in each cycle, or in the whole of a reactant's run by itself. Many windows rest on that depth. Si or B that nothing takes up stays adsorbed, so its dose limits itself by assumption. Bare foreign adatoms that are under 1e-20 a site name no solid, unless the face also holds islands of them, or bare carbon chains.", "crowding": "A fragment's binding weakens as in DFT's layers of it, or of one with the same two or more atoms other than H, and steeply beyond the densest, which a small cell can make too sharp for a large ligand. Any other, and NH3, is raised by the layer's spreading pressure times its van der Waals footprint, and if it's volatile by at most its binding. Any attraction in DFT's layers is left out, unless single atoms gather into islands. A gas with a calculated vapour pressure counts as volatile above 1e-4 Pa, a sharp switch that can itself start or stop the growth. Only this cycle's own layers lend their curves, so another cycle on this face may crowd the same fragment differently. A molecule that may lie on top of the layer takes almost no room, so one that evaporates slowly can pile up past a layer. A metal complex's saddle is raised as its reactants are, and any other by the mean of its two sides. There are no hydrogen bonds between unlike species, so NH3 and H2O are hindered too much. In 5678 of our rev-vdW-DF2 calculations of a fragment or a saddle in a layer of another, made after this rule was chosen, the mean rise was 0.52 eV, and 0.80 eV by this rule, whose mean error was 0.50 eV (77% of the rises' mean size). 40% of those layers were of O, CO, Cl or F, and 75% on pure metals. A full layer can jam, since a step's products need their whole size in it, which can give a false lack of growth. Growth can be very sensitive to those sizes: making one residue 7% smaller cut one cycle's a hundredfold, and giving fragments that differ only in H their own sizes, in place of one, moved some onsets by over 200 K, in several functionals alike. The model also assumes that H crowds only H, that bare metal atoms crowd only each other, that a co-reactant's own O, N, halogen, Si, B, Al or Zn species crowd only each other (but for O beside a halide or oxide precursor), and that all the rest crowd each other. In DFT's layers those groups do crowd each other. The assumption stands in for a real layer's defects and for reactions on top of it, so the groups' amounts can add up to more than a real face holds. One further run has a single group. Where a layer was calculated in two cells, and its lone fragment binds more strongly in the wider one than in the narrower, that gain is left out, as is any smaller repulsion."}, "checks_against_measurements": ["This model missed our pass mark against published processes (70% of each outcome right, and temperatures within 50 K, better than guessing their median and 75% in order). So did an earlier version, whose cases guided its changes. It ran at its own doses, on flat faces, and is fitted to no case, but wasn't built blind to any. Growth counted, self-limited or not, at any temperature that the paper tried, unless one foreign solid stayed favoured. The figures are rev-vdW-DF2's. Its new cases are too few for a pass. Of 6 processes that grew the metal, it grew it in 3, but all of those are just old cases with one more dose. In 6 that grew an oxide or a nitride, it grew no metal, but nothing else either. For 7 precursors, its temperatures of decomposition were a mean 219 K from the published ones (42% of the absolute temperature; +162 K with its sign), or 120 K (23%; +40 K) if their carbon can become graphite, against 85 K for guessing their median. Many of the published ones are only upper bounds, and one is disputed. On the old cases, which are no test of the changes, it grew the metal in 19 of the 24 that did (RPBE in 4, and rev-vdW-DF2 in 2 if every adsorbate crowds every other), and wrongly in 3 of the 11 that didn't. It was off by 78 K (16%; +58 K) in 18 lowest reported temperatures of growth, against 47 K for guessing, and by 267 K (50%; +255 K) in 8 of decomposition, or 126 K (24%; +37 K) with graphite, against 86 K. Temperatures outside 50 to 650 °C count as those ends, and without graphite 9 of the 15 precursors didn't decompose below 650 °C. Most of the processes that grew the metal burn the ligands of Ru, Rh or Ir, and none confirms the model's growth from a chloride, or of a silicide or an aluminide.", "Against the tabulated enthalpies of 26 whole reactions of 12 precursors (halides, carbonyls and RuO₄), for each molecule of precursor, the mean absolute error was 1.57 eV (47% of the mean size) in rev-vdW-DF2, 1.59 (47%) in r²SCAN+rVV10, 1.94 (57%) in optB88-vdW and 1.76 (52%) in RPBE. Every one was too far uphill in every method, so the methods' spread doesn't show this error. VASP repeated three of them in all but RPBE, and was a further 0.05 to 0.36 eV uphill (2% to 13% of the error). In rev-vdW-DF2, 93 differences between them of over 0.3 eV (5.1 on average) were 15% off, and 95% had the right sign. So rev-vdW-DF2 missed our pass mark (0.5 eV and 15%). For 3 that burn two precursors' ligands, the mean absolute error was 5.53 eV (8.9% of the mean size) in rev-vdW-DF2, 4.46 (7.1%) in r²SCAN+rVV10, 5.67 (9.1%) in optB88-vdW and 4.88 (7.8%) in RPBE. So rev-vdW-DF2 missed our pass mark (the same).", "Against 15 barriers of small molecules on Ru, Rh, Ir and NiAl, derived from measurements (three are those of functionals that match molecular beams, one of them RPBE), the mean absolute error was 0.41 eV (46% of the mean size) in rev-vdW-DF2, 0.50 (55%) in r²SCAN+rVV10, 0.35 (39%) in optB88-vdW and 0.16 (18%) in RPBE. On average rev-vdW-DF2 put the 7 from the gas 0.56 eV (77%) too low, the 5 splittings on the surface 0.29 eV (31%) too low and the 3 recombinations 0.28 eV (22%) too high. In rev-vdW-DF2, 29 differences between them of over 0.2 eV (0.87 on average) were 58% off, and 86% had the right sign. So rev-vdW-DF2 missed our pass mark (0.2 eV and 25%, with differences under 50% off and 85% right in sign). RPBE met it. Trends between faces are barely tested. No measured case had a halogen, a precursor or a large ligand, or was on Mo or a silicide.", "Against 9 binding energies of H, O and small molecules on Ru, Rh and Ir, derived from measurements, the mean absolute error was 0.33 eV (29% of the mean size) in rev-vdW-DF2, 0.49 (43%) in r²SCAN+rVV10, 0.33 (29%) in optB88-vdW and 0.29 (25%) in RPBE. In rev-vdW-DF2, all of them were too strong. RPBE's error is mostly that of NH₃ and two alkanes, which it binds too weakly or not at all. In rev-vdW-DF2, 7 differences between them of over 0.2 eV (0.61 on average) were 25% off, and 100% had the right sign. So rev-vdW-DF2 missed our pass mark (0.2 eV and 25%, with differences under 50% off and 85% right in sign). Trends between faces are barely tested. No measured case had a halogen, a precursor or a large ligand, or was on Mo or a compound."], "this_network": {"fragments": 94, "steps": {"with a saddle": 131, "with no saddle on their lowest proposed path": 3, "with an estimated top": 1, "dropped, since a fragment of theirs falls apart by itself": 2}, "layers": 24}, "how_steps_are_given": "Each functional's list is the reaction energy and the barrier (electronic, in eV), and log10 of the rate constant per second at 200, 300 and 400 °C. All are for the bare face, and count from reactants that lie apart, so crowding changes them. A rate is the constant times each reactant's coverage, and a landing's is for one site at its dose's pressure. The bonds and the prefactor are rev-vdW-DF2's, and the prefactor goes with the electronic barrier at 300 °C. The lists of fastest steps rank only scissions, chosen transfers and desorption, and not additions or most other reverse steps, which may be faster.", "cycle": {"simulation": "rev-vdW-DF2's at 650 °C", "outcome": "growth, with solid SiO2 favoured; the deposit rises steeply with a longer dose of NiCp(NO), to several layers; the precursor by itself deposits more if its residues can form Ni3C (which is unstable to its elements at 300 °C, and so stands for an impure film)", "its last cycle's balance for each Ni atom, to two figures, without traces but with side reactions, which an endless supply of gas can make huge": "NiCp(NO)(g) + 3.7 SiH3Cl(g) → NiSi2(s) + 0.39 CpH(g) + 1.7 SiCl2(g) + 1.2 C2H2(g) + 0.6 CO(g) + 4.3 H2(g) + 0.28 NO(g) + 0.3 HCl(g) + 0.72 NH3(g) + 0.11 H2O(g)", "route": "One closed route along that cycle's net flows, for one unit of NiSi2. Others run beside it, so its net reaction needn't be the balance.", "net": {"reaction": "NiCp(NO)(g) + 4 SiH3Cl(g) → NiSi2(s) + 2 SiCl2(g) + 2 C2H2(g) + CO(g) + 5 H2(g) + NH3(g)", "electronic energy, and free energy at 200, 300 and 400 °C with each gas at 1 bar, in eV": {"rev-vdW-DF2": [3.76, -0.45, -1.26, -2.08], "r²SCAN+rVV10": [4.4, 0.19, -0.62, -1.44], "optB88-vdW": [3.89, -0.32, -1.13, -1.95], "RPBE": [3.8, -0.41, -1.22, -2.04]}, "agreement": "The functionals agree on the sign at 300 °C, where they differ by up to 0.64 eV, or 61% of its mean size.", "by_other_methods": {"about": "Enthalpy at 298 K, partly from measurement. The gases and the solid's free atoms are in each method, in Gaussians, with rev-vdW-DF2's vibrations. The atoms condense by their elements' measured enthalpies of sublimation (CRC Handbook, 2000), and a compound forms from its elements in rev-vdW-DF2. It has no spin–orbit coupling, whose lowering of a heavy atom would put deposition further downhill. No rate or simulation uses it. Against the tabulated enthalpies of 12 reductions of gaseous halides and oxides by H₂, the mean absolute error was 0.46 eV (20% of the mean size) in ωB97M-V, 0.55 (23%) in ωB97M(2) and 0.35 (15%) in CCSD(T). So ωB97M-V missed our pass mark (0.5 eV and 15%). On the 26 reactions by which the slabs' methods were checked, the mean absolute error was 0.72 eV (21% of the mean size) in ωB97M-V, 0.85 (25%) in ωB97M(2) and 0.32 (9.4%) in CCSD(T). On the 3 that burn ligands, the mean absolute error was 1.68 eV (2.7% of the mean size) in ωB97M-V, 1.68 (2.7%) in ωB97M(2) and 0.32 (2.1%) in CCSD(T) (on the 1 that gave a value). No scored case had Rh or Ir. The double hybrid ωB97M(2) can break down on Ni and Co complexes: it gives 4.0 eV for Ni(CO)4 → Ni + 4 CO, over twice CCSD(T)'s 1.9. No scored case had Co.", "enthalpy_at_25_°C_eV": {"CCSD(T)": 2.92, "ωB97M-V": 1.75, "ωB97M(2)": 3.64}}}, "doses": [{"dose": "NiCp(NO)", "sum": "NiCp(NO)(g) + 2 Si* → NiSi2(s) + 2 C2H2(g) + CO(g) + 1/2 H2(g) + N*", "steps": [{"step": "NiCp(NO)(g) → NiCp(NO)*", "rev-vdW-DF2": [-1.54, 0.0, 3.8, 3.8, 3.7], "r²SCAN+rVV10": [-1.83, 0.0, 3.8, 3.8, 3.7], "optB88-vdW": [-1.71, 0.0, 3.8, 3.8, 3.7], "RPBE": [-0.19, 0.0, 1.1, 0.9, 0.8]}, {"step": "NiCp(NO)* → Ni(NO)* + (Cp)*", "rev-vdW-DF2": [0.02, 0.23, 10.9, 11.3, 11.6], "r²SCAN+rVV10": [0.13, 0.38, 9.4, 10.1, 10.6], "optB88-vdW": [0.14, 0.29, 10.4, 10.9, 11.3], "RPBE": [-0.3, 0.17, 11.6, 11.9, 12.1], "bonds_at_the_saddle": "Ni–C 2.22 Å", "log10_prefactor": 13.4}, {"step": "(Cp)* → cyclo[CCHCHCHCH]* + H*", "rev-vdW-DF2": [0.08, 1.33, -0.6, 1.6, 3.2], "r²SCAN+rVV10": [-0.07, 1.25, 0.2, 2.3, 3.7], "optB88-vdW": [0.13, 1.44, -1.8, 0.6, 2.3], "RPBE": [0.25, 1.5, -2.4, 0.1, 1.9], "bonds_at_the_saddle": "C–H 1.75 Å", "log10_prefactor": 13.3}, {"step": "cyclo[CCHCHCHCH]* → CHCHCHCCH*", "rev-vdW-DF2": [0.74, 1.97, -7.0, -3.4, -0.9], "r²SCAN+rVV10": [0.75, 2.05, -7.9, -4.1, -1.5], "optB88-vdW": [0.71, 1.89, -6.2, -2.7, -0.3], "RPBE": [0.85, 2.0, -7.4, -3.7, -1.1], "bonds_at_the_saddle": "C–C 2.33 Å", "log10_prefactor": 13.9}, {"step": "CHCHCHCCH* → CHCHCH* + CHC*", "rev-vdW-DF2": [0.75, 1.3, 0.6, 2.9, 4.5], "r²SCAN+rVV10": [0.73, 1.34, 0.2, 2.5, 4.2], "optB88-vdW": [0.71, 1.21, 1.5, 3.7, 5.2], "RPBE": [0.63, 1.17, 2.0, 4.0, 5.5], "bonds_at_the_saddle": "C–C 2.31 Å", "log10_prefactor": 14.3}, {"step": "CHCHCH* → C2H2* + CH*", "rev-vdW-DF2": [1.15, 2.45, -12.0, -7.6, -4.5], "r²SCAN+rVV10": [1.31, 2.66, -14.3, -9.5, -6.1], "optB88-vdW": [1.11, 2.44, -12.0, -7.6, -4.5], "RPBE": [1.21, 2.52, -12.8, -8.3, -5.1], "bonds_at_the_saddle": "C–C 2.38 Å", "log10_prefactor": 13.9}, {"step": "Ni(NO)* → Ni* + NO*", "rev-vdW-DF2": [-0.19, 0.53, 6.1, 7.0, 7.6], "r²SCAN+rVV10": [-0.07, 0.66, 4.7, 5.8, 6.6], "optB88-vdW": [-0.36, 0.39, 7.6, 8.2, 8.7], "RPBE": [0.15, 0.79, 3.3, 4.7, 5.6], "bonds_at_the_saddle": "Ni–N 2.65 Å", "log10_prefactor": 11.6}, {"step": "NO* → N* + O*", "rev-vdW-DF2": [-1.26, 0.35, 10.1, 10.7, 11.1], "r²SCAN+rVV10": [-1.3, 0.4, 9.6, 10.3, 10.8], "optB88-vdW": [-1.36, 0.35, 10.0, 10.7, 11.1], "RPBE": [-1.35, 0.37, 9.8, 10.5, 11.0], "bonds_at_the_saddle": "N–O 1.80 Å", "log10_prefactor": 13.8}, {"step": "CH* → C* + H*", "rev-vdW-DF2": [1.03, 1.71, -3.6, -0.6, 1.5], "r²SCAN+rVV10": [1.15, 1.83, -4.9, -1.7, 0.6], "optB88-vdW": [0.96, 1.7, -3.5, -0.5, 1.6], "RPBE": [0.96, 1.71, -3.6, -0.6, 1.5], "bonds_at_the_saddle": "C–H 1.95 Å", "log10_prefactor": 14.4}, {"step": "CHC* + H* → C2H2*", "rev-vdW-DF2": [-0.86, 0.69, 6.3, 7.4, 8.3], "r²SCAN+rVV10": [-0.88, 0.79, 5.2, 6.6, 7.5], "optB88-vdW": [-0.81, 0.75, 5.6, 6.9, 7.8], "RPBE": [-0.79, 0.72, 5.9, 7.1, 8.0], "bonds_at_the_saddle": "C–H 1.50 Å", "log10_prefactor": 13.5}, {"step": "C2H2* → C2H2(g)", "times": "2", "rev-vdW-DF2": [1.91, 1.91, -2.3, 1.1, 3.5], "r²SCAN+rVV10": [2.12, 2.12, -4.6, -0.8, 1.9], "optB88-vdW": [1.86, 1.86, -1.7, 1.6, 3.9], "RPBE": [1.28, 1.28, 4.4, 6.7, 8.2], "log10_prefactor": 17.9}, {"step": "C* + O* → CO*", "rev-vdW-DF2": [-0.62, 0.9, 3.2, 4.8, 6.0], "r²SCAN+rVV10": [-0.91, 0.83, 3.9, 5.4, 6.5], "optB88-vdW": [-0.46, 0.96, 2.5, 4.3, 5.5], "RPBE": [-0.69, 1.04, 1.6, 3.6, 4.9], "bonds_at_the_saddle": "C–O 2.42 Å", "log10_prefactor": 12.7}, {"step": "CO* → CO(g)", "rev-vdW-DF2": [0.26, 0.26, 13.0, 13.1, 13.1], "r²SCAN+rVV10": [0.31, 0.31, 12.6, 13.0, 13.1], "optB88-vdW": [0.27, 0.27, 13.0, 13.1, 13.1], "RPBE": [-0.03, 0.0, 13.0, 13.1, 13.1], "log10_prefactor": 15.4}, {"step": "2 H* → H2*", "times": "1/2", "rev-vdW-DF2": [0.52, 1.32, 0.0, 2.3, 3.9], "r²SCAN+rVV10": [0.79, 1.58, -2.8, 0.0, 1.9], "optB88-vdW": [0.54, 1.36, -0.5, 1.9, 3.5], "RPBE": [0.45, 1.36, -0.5, 1.9, 3.5], "bonds_at_the_saddle": "H–H 1.08 Å", "log10_prefactor": 13.9}, {"step": "H2* → H2(g)", "times": "1/2", "rev-vdW-DF2": [0.05, 0.05, 11.3, 11.2, 11.1], "r²SCAN+rVV10": [0.04, 0.04, 11.4, 11.3, 11.2], "optB88-vdW": [0.06, 0.06, 11.1, 11.1, 11.0], "RPBE": [-0.02, 0.0, 12.0, 11.8, 11.6], "log10_prefactor": 11.6}, {"step": "Ni* → Ni(s)", "reaction_energy_eV": {"rev-vdW-DF2": 0.28, "r²SCAN+rVV10": 0.28, "optB88-vdW": 0.23, "RPBE": 0.4}}, {"step": "1/2 Ni(s) + Si* → 1/2 NiSi2(s)", "times": "2", "reaction_energy_eV": {"rev-vdW-DF2": -0.59, "r²SCAN+rVV10": -0.73, "optB88-vdW": -0.47, "RPBE": -0.49}}]}, {"dose": "SiH3Cl", "sum": "4 SiH3Cl(g) + N* → 2 SiCl2(g) + 9/2 H2(g) + NH3(g) + 2 Si*", "steps": [{"step": "SiH3Cl(g) → SiH3Cl*", "times": "4", "rev-vdW-DF2": [-0.29, 0.0, 5.0, 5.0, 4.9], "r²SCAN+rVV10": [-0.3, 0.0, 5.0, 5.0, 4.9], "optB88-vdW": [-0.36, 0.0, 5.0, 5.0, 4.9], "RPBE": [0.15, 0.15, 0.9, 1.5, 1.9]}, {"step": "SiH3Cl* → SiH2Cl* + H*", "times": "4", "rev-vdW-DF2": [-0.75, 0.52, 6.8, 7.6, 8.2], "r²SCAN+rVV10": [-0.97, 0.56, 6.4, 7.3, 7.9], "optB88-vdW": [-0.73, 0.57, 6.3, 7.2, 7.9], "RPBE": [-0.64, 0.62, 5.8, 6.8, 7.5], "bonds_at_the_saddle": "Si–H 1.66 Å", "log10_prefactor": 12.2}, {"step": "SiH2Cl* → SiHCl* + H*", "times": "4", "rev-vdW-DF2": [0.07, 0.72, 5.0, 6.2, 7.1], "r²SCAN+rVV10": [0.06, 0.78, 4.3, 5.7, 6.6], "optB88-vdW": [0.09, 0.8, 4.1, 5.5, 6.5], "RPBE": [0.06, 0.77, 4.5, 5.8, 6.8], "bonds_at_the_saddle": "Si–H 1.74 Å", "log10_prefactor": 12.6}, {"step": "SiHCl* → SiCl* + H*", "times": "4", "rev-vdW-DF2": [0.02, 0.39, 9.6, 10.2, 10.6], "r²SCAN+rVV10": [-0.05, 0.36, 9.9, 10.5, 10.9], "optB88-vdW": [0.03, 0.46, 8.8, 9.5, 10.1], "RPBE": [0.03, 0.38, 9.6, 10.2, 10.7], "bonds_at_the_saddle": "Si–H 1.93 Å", "log10_prefactor": 13.6}, {"step": "SiCl* → Cl* + Si*", "times": "2", "rev-vdW-DF2": [-0.56, 0.34, 9.0, 9.7, 10.1], "r²SCAN+rVV10": [-0.58, 0.38, 8.5, 9.2, 9.7], "optB88-vdW": [-0.59, 0.35, 8.9, 9.5, 10.0], "RPBE": [-0.55, 0.43, 8.1, 8.9, 9.4], "bonds_at_the_saddle": "Si–Cl 3.57 Å", "log10_prefactor": 12.6}, {"step": "SiCl* + Cl* → SiCl2*", "times": "2", "rev-vdW-DF2": [0.21, 0.4, 8.0, 8.7, 9.2], "r²SCAN+rVV10": [0.26, 0.48, 7.1, 8.0, 8.6], "optB88-vdW": [0.19, 0.41, 7.8, 8.6, 9.1], "RPBE": [0.19, 0.41, 7.9, 8.6, 9.2], "bonds_at_the_saddle": "Si–Cl 2.41 Å", "log10_prefactor": 12.2}, {"step": "SiCl2* → SiCl2(g)", "times": "2", "rev-vdW-DF2": [1.76, 1.76, -0.9, 2.1, 4.2], "r²SCAN+rVV10": [2.03, 2.03, -3.8, -0.3, 2.2], "optB88-vdW": [1.78, 1.78, -1.1, 1.9, 4.1], "RPBE": [1.18, 1.18, 5.2, 7.2, 8.5], "log10_prefactor": 17.6}, {"step": "2 H* → H2*", "times": "9/2", "values": "as above"}, {"step": "H2* → H2(g)", "times": "9/2", "values": "as above"}, {"step": "NH3* → NH3(g)", "rev-vdW-DF2": [0.78, 0.78, 8.1, 9.3, 10.1], "r²SCAN+rVV10": [0.95, 0.95, 6.2, 7.7, 8.8], "optB88-vdW": [0.75, 0.75, 8.3, 9.5, 10.3], "RPBE": [0.38, 0.38, 12.3, 12.8, 13.1], "log10_prefactor": 16.1}, {"step": "OH* + N* → NH* + O*", "rev-vdW-DF2": [0.07, 0.07, 11.8, 12.0, 12.2], "r²SCAN+rVV10": [0.1, 0.1, 11.4, 11.7, 11.9], "optB88-vdW": [0.07, 0.07, 11.7, 12.0, 12.1], "RPBE": [0.09, 0.09, 11.6, 11.8, 12.0], "bonds_at_the_saddle": "N–H 1.28 Å, H–O 1.25 Å", "log10_prefactor": 12.6}, {"step": "H* + O* → OH*", "times": "3", "rev-vdW-DF2": [-0.78, 0.72, 5.7, 6.9, 7.8], "r²SCAN+rVV10": [-0.86, 0.81, 4.8, 6.1, 7.1], "optB88-vdW": [-0.68, 0.81, 4.7, 6.1, 7.1], "RPBE": [-0.75, 0.88, 4.0, 5.5, 6.6], "bonds_at_the_saddle": "O–H 1.48 Å", "log10_prefactor": 13.3}, {"step": "NH* + OH* → NH2* + O*", "rev-vdW-DF2": [-0.09, 0.15, 11.4, 11.5, 11.6], "r²SCAN+rVV10": [-0.2, 0.05, 12.5, 12.4, 12.3], "optB88-vdW": [-0.12, 0.2, 10.9, 11.1, 11.2], "RPBE": [-0.26, 0.21, 10.8, 11.0, 11.1], "bonds_at_the_saddle": "N–H 1.29 Å, H–O 1.24 Å", "log10_prefactor": 12.8}, {"step": "NH2* + OH* → NH3* + O*", "note": "Its lowest proposed path had no saddle. Any further barrier is the height of a pose on that path over the lowest one.", "rev-vdW-DF2": [1.05, 1.05, 0.9, 3.0, 4.5], "r²SCAN+rVV10": [1.22, 1.22, -0.9, 1.5, 3.3], "optB88-vdW": [1.05, 1.05, 0.9, 3.1, 4.6], "RPBE": [1.02, 1.02, 1.2, 3.3, 4.8], "log10_prefactor": 12.3}]}]}, "competing_reactions": {"fastest_steps_of_each_reactant_and_ligand": {"NiCp(NO)*": [{"step": "NiCp(NO)* → Ni(NO)* + (Cp)*", "values": "as above"}, {"step": "NiCp(NO)* → Ni(Cp)* + NO*", "rev-vdW-DF2": [-0.44, 0.45, 8.6, 9.4, 10.0], "r²SCAN+rVV10": [-0.25, 0.51, 8.0, 9.0, 9.6], "optB88-vdW": [-0.45, 0.55, 7.6, 8.6, 9.3], "RPBE": [-0.32, 0.41, 9.0, 9.8, 10.3], "bonds_at_the_saddle": "Ni–N 2.25 Å", "log10_prefactor": 13.4}, {"step": "NiCp(NO)* → NiCp(NO)(g)", "rev-vdW-DF2": [1.54, 1.54, 1.3, 4.1, 6.0], "r²SCAN+rVV10": [1.83, 1.83, -1.8, 1.5, 3.8], "optB88-vdW": [1.71, 1.71, -0.5, 2.6, 4.7], "RPBE": [0.19, 0.19, 13.0, 13.1, 13.1], "log10_prefactor": 17.7}], "SiH3Cl*": [{"step": "SiH3Cl* → SiH3Cl(g)", "rev-vdW-DF2": [0.29, 0.29, 12.4, 12.7, 12.9], "r²SCAN+rVV10": [0.3, 0.3, 12.3, 12.7, 12.9], "optB88-vdW": [0.36, 0.36, 11.6, 12.1, 12.4], "RPBE": [-0.15, 0.0, 13.0, 13.1, 13.1], "log10_prefactor": 15.3}, {"step": "SiH3Cl* → SiH2Cl* + H*", "values": "as above"}, {"step": "SiH3Cl* → SiH3* + Cl*", "rev-vdW-DF2": [-0.89, 0.55, 5.9, 6.9, 7.5], "r²SCAN+rVV10": [-1.07, 0.61, 5.3, 6.3, 7.1], "optB88-vdW": [-0.88, 0.62, 5.2, 6.3, 7.0], "RPBE": [-0.76, 0.76, 3.6, 5.0, 5.9], "bonds_at_the_saddle": "Si–Cl 2.26 Å", "log10_prefactor": 11.7}], "(Cp)*": [{"step": "(Cp)* → cyclo[CCHCHCHCH]* + H*", "values": "as above"}, {"step": "(Cp)* → CHCHCHCHCH*", "rev-vdW-DF2": [0.44, 1.66, -4.8, -1.9, 0.2], "r²SCAN+rVV10": [0.29, 1.63, -4.4, -1.5, 0.5], "optB88-vdW": [0.39, 1.69, -5.1, -2.1, 0.0], "RPBE": [0.52, 1.88, -7.1, -3.8, -1.4], "bonds_at_the_saddle": "C–C 2.45 Å", "log10_prefactor": 12.8}], "NO*": [{"step": "NO* → N* + O*", "values": "as above"}, {"step": "NO* → NO(g)", "rev-vdW-DF2": [1.63, 1.63, 0.4, 3.3, 5.4], "r²SCAN+rVV10": [1.42, 1.42, 2.7, 5.2, 7.0], "optB88-vdW": [1.77, 1.77, -1.0, 2.2, 4.4], "RPBE": [0.96, 0.96, 7.6, 9.3, 10.4], "log10_prefactor": 17.7}]}, "the_precursor_alone": {"about": "One dose and purge of the precursor on the clean face at 400 °C, in rev-vdW-DF2's simulation.", "gases_given_off_less_taken_up_per_nm2": {"NiCp(NO)(g)": -3.6, "CpH(g)": 1.2, "NH3(g)": 0.0075}, "left_on_each_nm2": {"O*": 3.6, "N*": 3.6, "cyclo[CH(Si)CHCHCHCH]*": 1.3, "cyclo[CCHCHCHCH]*": 1.2, "Si*": 0.092}, "one_of_its_routes": "NiSi2(s) + NiCp(NO)(g) → 2 NiSi(s) + 1/2 CpH(g) + 1/2 cyclo[CCHCHCHCH]* + N* + O*", "steps": [{"step": "NiCp(NO)(g) → NiCp(NO)*", "values": "as above"}, {"step": "NiCp(NO)* → Ni(Cp)* + NO*", "values": "as above"}, {"step": "Ni(Cp)* → Ni* + (Cp)*", "rev-vdW-DF2": [0.28, 0.51, 7.8, 8.8, 9.4], "r²SCAN+rVV10": [0.31, 0.62, 6.7, 7.8, 8.6], "optB88-vdW": [0.23, 0.49, 8.0, 8.9, 9.5], "RPBE": [0.17, 0.51, 7.9, 8.8, 9.4], "bonds_at_the_saddle": "Ni–C 2.39 Å", "log10_prefactor": 13.2}, {"step": "(Cp)* → cyclo[CCHCHCHCH]* + H*", "times": "1/2", "values": "as above"}, {"step": "(Cp)* + H* → CpH*", "times": "1/2", "rev-vdW-DF2": [-0.36, 0.89, 3.7, 5.2, 6.3], "r²SCAN+rVV10": [-0.34, 0.99, 2.6, 4.3, 5.6], "optB88-vdW": [-0.31, 0.96, 2.9, 4.6, 5.8], "RPBE": [-0.25, 0.92, 3.3, 4.9, 6.1], "bonds_at_the_saddle": "C–H 1.33 Å", "log10_prefactor": 13.0}, {"step": "CpH* → CpH(g)", "times": "1/2", "rev-vdW-DF2": [1.46, 1.46, 3.5, 6.1, 7.8], "r²SCAN+rVV10": [1.65, 1.65, 1.5, 4.4, 6.4], "optB88-vdW": [1.48, 1.48, 3.3, 5.9, 7.7], "RPBE": [0.45, 0.45, 13.0, 13.1, 13.1], "log10_prefactor": 18.9}, {"step": "NO* → N* + O*", "values": "as above"}, {"step": "Ni* → Ni(s)", "values": "as above"}, {"step": "NiSi2(s) → NiSi(s) + Si*", "times": "2", "reaction_energy_eV": {"rev-vdW-DF2": 0.1, "r²SCAN+rVV10": 0.3, "optB88-vdW": -0.01, "RPBE": 0.04}}, {"step": "1/2 Ni(s) + Si* → 1/2 NiSi2(s)", "times": "2", "values": "as above"}]}, "by_thermodynamics": {"about": "Each reactant's most favourable overall reaction by itself or with the film, whatever its rate, among the calculated solids and this network's gases, by rev-vdW-DF2's free energy at 300 °C.", "NiCp(NO)": {"reaction": "29/4 NiSi2(s) + NiCp(NO)(g) → 1/4 Si3N4(s) + 33/4 NiSi(s) + 1/2 SiO2(s) + 5 SiC(s) + 5/2 H2(g)", "electronic energy, and free energy at 200, 300 and 400 °C with each gas at 1 bar, in eV": {"rev-vdW-DF2": [-11.01, -11.57, -11.58, -11.6], "r²SCAN+rVV10": [-11.42, -11.98, -11.99, -12.01], "optB88-vdW": [-11.86, -12.43, -12.44, -12.45], "RPBE": [-8.03, -8.59, -8.6, -8.62]}, "agreement": "The functionals agree on the sign at 300 °C, where they differ by up to 3.84 eV, or 34% of its mean size."}, "SiH3Cl": {"reaction": "SiH3Cl(g) → 3/4 Si(s) + 1/4 SiCl4(g) + 3/2 H2(g)", "electronic energy, and free energy at 200, 300 and 400 °C with each gas at 1 bar, in eV": {"rev-vdW-DF2": [-0.21, -0.53, -0.59, -0.65], "r²SCAN+rVV10": [-0.18, -0.5, -0.56, -0.62], "optB88-vdW": [-0.17, -0.5, -0.56, -0.62], "RPBE": [-0.01, -0.33, -0.39, -0.45]}, "agreement": "The functionals agree on the sign at 300 °C, where they differ by up to 0.20 eV, or 38% of its mean size."}}, "decomposition_in_the_gas": {"method": "Single points in Gaussian bases in our DFT code, on PBE0-D3(BJ) structures, for the single steps that a search with the learned potential OrbMol-v2 found likeliest. Saddles have transition-state theory's rates, and bonds that break without one a ceiling, from rejoining at every collision. The rates are for 10 Pa of the vapour in 100 Pa of N2, and are forward ones alone, so less is lost where the products rejoin. Surfaces, chains and routes of several steps aren't counted, and can be far faster. Against 5 measured rates of silanes' and aluminium alkyls' eliminations at high pressure, the rates were off by a mean factor of 18.1 in ωB97M-V, 19.8 in PBE0-D3(BJ) and 86.0 in r²SCAN-D4. As free-energy barriers, in ωB97M-V, 8 differences between them of over 0.2 eV (0.68 on average) were 29% off, and 100% had the right sign. So ωB97M-V missed our pass mark (tenfold, with differences under 50% off and 85% right in sign). No transition metal's rate was checked, nor the slowing at low pressure. These rates aren't in the simulation.", "NiCp(NO)": {"fastest_at_400_°C": "NiCp(NO) → NiCp + NO", "doubts": ["Some of these results are doubtful; see the notes after them."], "log10 of a ceiling on the calculated channels' forward rate per second at 200, 300 and 400 °C": {"ωB97M-V": [-5.5, -1.3, 1.3], "PBE0-D3(BJ)": [-10.2, -5.0, -1.4], "r²SCAN-D4": [-22.2, -14.8, -9.7], "ωB97M(2)": [-17.9, -11.3, -6.7], "CCSD(T)": [-17.3, -10.8, -6.3]}, "notes_on_the_results": {"doubts": ["ωB97M-V's energy of NiCp(NO) → NiCp + NO is 108 kJ/mol below CCSD(T)'s 351 (both electronic), so the main value is unsure."]}}, "SiH3Cl": {"fastest_at_400_°C": "SiH3Cl → SiHCl + H2", "log10 of the calculated channels' forward rate per second at 200, 300 and 400 °C": {"ωB97M-V": [-16.1, -11.2, -7.7], "PBE0-D3(BJ)": [-14.9, -10.2, -6.9], "r²SCAN-D4": [-14.4, -9.8, -6.6], "ωB97M(2)": [-17.2, -12.1, -8.5], "CCSD(T)": [-16.5, -11.5, -8.0]}}}}, "simulated_growth": {"about": "Simulated every 25 °C. Growth is the metal's atoms a nm² in the last cycle, and counts from 0.15. It's unlimited, as in chemical vapour deposition, if it's over 30 or if a dose of the precursor by itself still deposits over a quarter as much after 200 to 1,900 s of it, on the shared steps, which lack any traps or routes that this cycle's add. That deposit may then still be changing, by tenfold or more. What one reactant deposits otherwise is named at about that share, and etching is a net loss of the metal. Such rates assume an endless supply of gas. Self-limited growth needn't be saturated, since the cycle may clear the residues that stop a reactant by itself. A window is where growth is self-limited, the metal's share of the deposit is within 9 at.% of the film's, the precursor doesn't go on depositing with its residues, and no foreign solid is named. One is named only if it's favoured at the end of every dose (in unlimited growth, of the precursor's), among the elements and the incomplete set of compounds, nearly all binary, that were calculated. The face also has to hold over one atom a nm² of each of its foreign elements, even if only in whole ligands, so a solid may be favoured within a window too. Of several, the one that gains most for each of its atoms is named, though another may be more stable. Wherever growth passed those tests as self-limited, up to five cycles were also run with the precursor's dose 100 times as long, and likewise with that of any co-reactant with Al or Zn. The precursor's part of a deposit is its metal, and that co-reactant's is all the rest. Unless that part was then under 4.5 atoms a nm², or under 7.5 times the usual growth, whole runs followed with the dose 10 and 100 times as long, and one that swings gives its mean. A rise from one length to the next is steep if each usual dose's length adds over 0.15 atoms a nm², and over a quarter of the usual growth. Growth doesn't count as self-limited where that part passes 45 atoms a nm² (80 for the precursor on a metal, with a co-reactant of Si or B, or with one of Al or Zn where the precursor alone deposits under 0.15) with or after a steep rise, even if it then levels off. Where the hundredfold dose gave under 45, but over 13.5 and over 22.5 times the usual growth, a dose 1,000 times as long was run too, which counts only if its own rise is steep. All those runs start from the clean face, which a longer dose can poison sooner, so a rise can be missed. The amounts are given up to 400 °C, and not for the further runs. All four functionals put every checked deposition from a halide, a carbonyl or RuO4 too far uphill, by about half of its enthalpy's mean size, so a lack of growth, or etching, may be false even where they agree.", "doubt": "Any metal from the precursor by itself grows at this compound face's rates, though it would soon cover the face, so such growth may be false. The precursor's carbon has no sink in the model's main runs, so any that stays shuts the face, and limits the growth by assumption. A lack of deposition by the precursor alone, or a window's upper end, is therefore no sign that it's stable. In the other limit, if its carbon can also become graphite with no barrier, which may be too easy, the precursor alone still stops up to 650 °C in rev-vdW-DF2. Other residues, or fragments that don't reach bare C, can still shut the face, so that is no sign of stability either. Near or below the simulated amounts of N* and O*, DFT's layers rebuild the face or react, so their saturation is unsure, and a real face may go on reacting.", "rev-vdW-DF2": {"outcomes": {"50 to 150 °C": "no growth of NiSi2, with solid Si3N4 favoured", "175 to 625 °C": "no growth of NiSi2, with solid SiO2 favoured", "650 °C": "growth, with solid SiO2 favoured; the deposit rises steeply with a longer dose of NiCp(NO), to several layers; the precursor by itself deposits more if its residues can form Ni3C (which is unstable to its elements at 300 °C, and so stands for an impure film)"}, "°C": [100, 150, 200, 250, 300, 350, 400], "Ni in a cycle": [0, 0.0085, 0, 0, 0, 0, 0], "Si in a cycle": [0, -0.0073, 0, 0, 0, 0, 0], "Ni from the precursor alone, with no sink for its carbon": [0, 0, 0, 0, 0, 0, 0], "Ni from the precursor alone, if its residues can form solids, and its carbon graphite, with no barrier": [0, 0, 0, 0, 0, 0, 0], "still_changing_in_the_last_cycle": "175 to 200, 575 and 650 °C", "earlier_cycles_that_did_grow_where_the_last_doesn't,_if_ten_or_more": {"200 °C": 16}, "C left in broken ligands by its first dose": [14, 14, 16, 18, 14, 13, 12], "at_400_°C_where_the_cycles_give_no_growth": {"left_on_each_nm2": {"Si*": 16, "O*": 11}, "most_limiting_step": "NiCp(NO)* → Ni(Cp)* + NO*, in the dose and purge of NiCp(NO). Its barrier on the bare face is 0.45 eV. Made ten times faster both ways, it raises the growth a few cycles later from 0.00027 to 0.0008, the most of 15 tried that pile up no residue. Over the last 20 of 200 more cycles the mean growth is 0.0012 with that haste, and 0.00027 without."}}, "r²SCAN+rVV10": {"outcomes": {"50 to 250 °C": "no growth of NiSi2, with solid Si3N4 favoured", "275 to 600 °C": "no growth of NiSi2, with solid SiO2 favoured", "625 °C": "self-limited growth, with solid SiO2 favoured", "650 °C": "self-limited growth, with solid SiC favoured"}, "°C": [100, 150, 200, 250, 300, 350, 400], "Ni in a cycle": [0, 0.01, 0.0069, 0.031, 0.067, 0, 0.0055], "Si in a cycle": [0, 0, 0.0053, 0.014, 0.24, 0, 0.011], "Ni from the precursor alone, with no sink for its carbon": [0, 0, 0, 0, 0, 0, 0], "Ni from the precursor alone, if its residues can form solids, and its carbon graphite, with no barrier": [0, 0, 0, 0, 0, 0, 0], "still_changing_in_the_last_cycle": "50 and 150 °C", "earlier_cycles_that_did_grow_where_the_last_doesn't,_if_ten_or_more": {"175 °C": 15, "200 °C": 10, "300 °C": 18, "325 °C": 37, "350 °C": 22, "400 °C": 10}, "C left in broken ligands by its first dose": [13, 15, 18, 18, 18, 16, 14], "at_400_°C_where_the_cycles_give_no_growth": {"left_on_each_nm2": {"Si*": 16, "O*": 11}, "most_limiting_step": "(Cp)* + H* → CpH*, in the dose and purge of NiCp(NO). Its barrier on the bare face is 0.99 eV. Made ten times faster both ways, it raises the growth a few cycles later from 0.0055 to 0.021, the most of 15 tried that pile up no residue. Over the last 20 of 200 more cycles the mean growth is 0.022 with that haste, and 0.0056 without."}}, "optB88-vdW": {"outcomes": {"50 to 175 °C": "no growth of NiSi2, with solid Si3N4 favoured", "200 to 650 °C": "no growth of NiSi2, with solid SiO2 favoured"}, "°C": [100, 150, 200, 250, 300, 350, 400], "Ni in a cycle": [0, 0.0094, 0, 0, 0, 0, 0], "Si in a cycle": [0, -0.0053, 0, 0, 0, 0, 0], "Ni from the precursor alone, with no sink for its carbon": [0, 0, 0, 0, 0, 0, 0], "Ni from the precursor alone, if its residues can form solids, and its carbon graphite, with no barrier": [0, 0, 0, 0, 0, 0, 0], "still_changing_in_the_last_cycle": "175 and 625 °C", "earlier_cycles_that_did_grow_where_the_last_doesn't,_if_ten_or_more": {"200 °C": 16, "225 °C": 13}, "C left in broken ligands by its first dose": [14, 14, 14, 16, 18, 14, 13], "at_400_°C_where_the_cycles_give_no_growth": {"left_on_each_nm2": {"Si*": 16, "O*": 11}, "most_limiting_step": "The face is still slowly filling with O, of which the doses remove less than they bring."}}, "RPBE": {"outcomes": {"50 to 150 °C": "no growth of NiSi2", "175 to 375 °C": "no growth of NiSi2, with solid Si3N4 favoured", "400 to 450 °C": "no growth of NiSi2, with solid C favoured", "475 to 650 °C": "self-limited growth, off the film's composition, with solid C favoured"}, "°C": [100, 150, 200, 250, 300, 350, 400], "Ni in a cycle": [0, 0, 0, 0, 0, 0.011, 0.02], "Si in a cycle": [0, 0, 0, 0, 0, 0, 0.011], "Ni from the precursor alone, with no sink for its carbon": [0, 0, 0, 0, 0, 0.012, 0.005], "Ni from the precursor alone, if its residues can form solids, and its carbon graphite, with no barrier": [0, 0, 0, 0, 0, 0.011, 0], "still_changing_in_the_last_cycle": "325 to 350 and 425 to 475 °C", "C left in broken ligands by its first dose": [0, 0, 0.046, 0.91, 2.3, 3.5, 4.4], "at_400_°C_where_the_cycles_give_no_growth": {"left_on_each_nm2": {"O*": 2.2, "Ni(cyclo[CCHCHCHCH])*": 1.5, "N*": 1.4, "Si*": 1.1}, "most_limiting_step": "None was found within a few cycles, but making NO* → NO(g) ten times faster both ways helps later. Over the last 20 of 200 more cycles the mean growth is 0.06 with that haste, and 0.036 without. No other step was followed so long."}}, "rev-vdW-DF2, if every adsorbate crowds every other": {"50 to 200 °C": "no growth of NiSi2, with solid Si3N4 favoured", "225 to 325 °C": "no growth of NiSi2, with solid SiO2 favoured", "350 to 475 °C": "no growth of NiSi2, with solid Si3N4 favoured", "500 to 525 °C": "no growth of NiSi2, with solid SiO2 favoured", "550 to 625 °C": "no growth of NiSi2", "650 °C": "self-limited growth; the precursor by itself deposits more if its residues can form Ni3C (which is unstable to its elements at 300 °C, and so stands for an impure film)"}, "rev-vdW-DF2, if a metal atom can join or leave the film with one halogen, as at a kink": {"50 to 150 °C": "no growth of NiSi2, with solid Si3N4 favoured", "175 to 625 °C": "no growth of NiSi2, with solid SiO2 favoured", "650 °C": "growth, with solid SiO2 favoured; the deposit rises steeply with a longer dose of NiCp(NO), to several layers; the precursor by itself deposits more if its residues can form Ni3C (which is unstable to its elements at 300 °C, and so stands for an impure film)"}}, "one_simulated_cycle": {"about": "Cycle 100 of rev-vdW-DF2's simulation at 650 °C, on each nm². Only the largest amounts are given.", "doses": [{"dose": "NiCp(NO)", "gases_given_off_less_taken_up": {"C2H2(g)": 0.32, "NiCp(NO)(g)": -0.28, "CO(g)": 0.14, "CpH(g)": 0.11, "NO(g)": 0.076, "H2(g)": 0.015, "NH3(g)": 0.01}, "left_after_its_purge": {"Si*": 15, "O*": 11, "N*": 0.19}, "change_in_solids": {"NiSi2(s)": 0.26}}, {"dose": "SiH3Cl", "gases_given_off_less_taken_up": {"H2(g)": 1.2, "SiH3Cl(g)": -1.0, "SiCl2(g)": 0.47, "NH3(g)": 0.19, "HCl(g)": 0.083, "H2O(g)": 0.031, "C2H2(g)": 0.022}, "left_after_its_purge": {"Si*": 16, "O*": 10}, "change_in_solids": {}}]}, "simulated_window_up_to_400_°C": {"rev-vdW-DF2": "none", "r²SCAN+rVV10": "none", "optB88-vdW": "none", "RPBE": "none", "agreement": "No functional has one.", "rev-vdW-DF2, if every adsorbate crowds every other": "none", "rev-vdW-DF2, if a metal atom can join or leave the film with one halogen, as at a kink": "none"}}